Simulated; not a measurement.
{"material": "amorphous CaSnO₃ on 4H-SiC", "family": "amorphous insulators on GaN and silicon carbide", "design": {"channel": "4H-SiC", "host": "Sn", "guest": "Ca", "share": 0.5, "nitrogen": 0}, "what": "one cell of amorphous CaSnO₃", "formula": "Ca22Sn22O66", "method": "Quenched from the melt with the learned potential PET-MAD, which also gave the vibrations, and relaxed with its cell in r²SCAN (our DFT code). The gap with vibrations is from one snapshot, so its difference from the gap at rest is noisy. A gap is at Γ. It passes over one filled level for every 20 anions, and up to as many empty ones that are spread over fewer than ten atoms. The optical permittivity is from r²SCAN in VASP.", "check_against_measurements": {"summary": "Barriers for holes were compared with 18 photoemission values from three groups, mostly of simple oxides on GaN. A change of insulator within one group's values was 0.63 eV off, against 1.03 eV for predicting no change, but among the metal oxides alone it was hardly better than predicting no change. Barriers for electrons failed the same check (1.6 eV off, no better than no change), and oxynitrides, the interface's own dipole and the other properties are unchecked.", "properties": {"barrier for holes": {"bar": "missed, with an error in a change of 0.63 eV, where 0.5 was allowed and predicting no change gives 1.03", "least_change_taken_as_resolved": "0.65 eV"}}, "failed": {"barrier for electrons": "an error in a change of 1.63 eV, against a bar of 0.50 and 1.60 for predicting no change"}}, "known_limit": "Against 12 measured cases on GaN and SiC, ten of this method's conduction edges were within about 0.8 eV, as often high as low. MgO's was about 3 eV too low, and that of an oxide of Al and Ti 1.5 eV too high. So a change in the barrier for electrons between insulators was no better than predicting none.", "caveats": ["By our own rule, a cell is partly crystallised if its cations' strongest Bragg peak is over half a perfect crystal's. Glassy ones have 0.15 to 0.4 of it, and some lie between.", "The hybrid's gaps of these glasses can miss those of real films by about 2 eV either way. Silica's is 9.9 eV against a measured 8.9 (Afanas'ev and Stesmans, 2000), and MgO's barriers on GaN are 2.3 eV for holes and 0.1 for electrons, against a measured 1.2 and 2.8 (Supardan and colleagues, 2019)."], "quench_ps": 13.8, "partly_crystallised": false, "density_g_cm3": 4.689, "optical_permittivity_zz": 3.526, "gap_ev": {"r2scan": 2.279, "hse06": 3.26, "dielectric_dependent_pbe0": 4.299, "dielectric_dependent_pbe0_with_vibrations": 4.066}, "cations": {"Ca": {"anions_around": 5.955, "median_bond_angstrom": 2.383}, "Sn": {"anions_around": 5.364, "median_bond_angstrom": 2.059}}, "largest_force_left_ev_angstrom": 0.017, "structure_from_learned_potential": {"lattice_angstrom": [[11.772, 0.0, 0.0], [0.0, 11.772, 0.0], [0.0, 0.0, 11.772]], "sites_fractional": [["O", 0.9059, 0.9822, 0.3024], ["Sn", 0.8317, 0.0426, 0.8663], ["O", 0.2381, 0.2283, 0.5913], ["O", 0.7384, 0.8058, 0.3037], ["O", 0.7955, 0.5388, 0.6745], ["Sn", 0.9774, 0.6147, 0.1745], ["Sn", 0.5158, 0.1714, 0.2051], ["Sn", 0.7355, 0.6279, 0.2876], ["Ca", 0.8369, 0.3508, 0.7225], ["O", 0.4783, 0.3253, 0.7306], ["Ca", 0.2514, 0.524, 0.4435], ["O", 0.6704, 0.7899, 0.6418], ["O", 0.8032, 0.9905, 0.0209], ["O", 0.5192, 0.3495, 0.4481], ["O", 0.2385, 0.3082, 0.0735], ["O", 0.0728, 0.1199, 0.4429], ["Ca", 0.6578, 0.4409, 0.0931], ["O", 0.6523, 0.9756, 0.8366], ["Sn", 0.4077, 0.4917, 0.7516], ["O", 0.3344, 0.4981, 0.2559], ["Ca", 0.5555, 0.8173, 0.243], ["Ca", 0.899, 0.482, 0.5012], ["Ca", 0.0584, 0.7164, 0.4627], ["O", 0.9007, 0.8959, 0.8091], ["O", 0.4672, 0.1323, 0.5825], ["O", 0.0041, 0.186, 0.1754], ["O", 0.6179, 0.1307, 0.0758], ["Ca", 0.5481, 0.0267, 0.4495], ["O", 0.0653, 0.4667, 0.1888], ["O", 0.788, 0.1583, 0.7507], ["Sn", 0.321, 0.0104, 0.8886], ["Ca", 0.8564, 0.7357, 0.6993], ["O", 0.5456, 0.5753, 0.6734], ["O", 0.0775, 0.7443, 0.1668], ["O", 0.4402, 0.8759, 0.8874], ["Sn", 0.3312, 0.9862, 0.2251], ["O", 0.443, 0.7995, 0.6609], ["Ca", 0.1061, 0.2248, 0.7633], ["O", 0.8136, 0.6407, 0.1294], ["O", 0.3618, 0.8143, 0.2333], ["Ca", 0.139, 0.4946, 0.7098], ["O", 0.1096, 0.7835, 0.7718], ["O", 0.5859, 0.6256, 0.1897], ["O", 0.0564, 0.0534, 0.6633], ["Sn", 0.0484, 0.0664, 0.2883], ["Ca", 0.7663, 0.7874, 0.0012], ["Ca", 0.3807, 0.2827, 0.9231], ["Ca", 0.2275, 0.0332, 0.56], ["O", 0.7431, 0.0196, 0.4947], ["O", 0.3501, 0.1685, 0.2505], ["O", 0.4849, 0.3327, 0.157], ["Sn", 0.4069, 0.2913, 0.5724], ["O", 0.9897, 0.352, 0.3861], ["Ca", 0.1815, 0.4759, 0.9935], ["Sn", 0.5515, 0.996, 0.9906], ["O", 0.1649, 0.0101, 0.186], ["O", 0.2376, 0.3338, 0.3813], ["O", 0.3305, 0.4437, 0.5994], ["Sn", 0.6714, 0.5625, 0.7989], ["O", 0.5083, 0.8372, 0.4396], ["O", 0.0771, 0.5476, 0.5425], ["O", 0.2671, 0.9542, 0.7358], ["O", 0.471, 0.1066, 0.8794], ["Sn", 0.5525, 0.7002, 0.5461], ["Ca", 0.4672, 0.6859, 0.9957], ["O", 0.8588, 0.4061, 0.0847], ["O", 0.7778, 0.3045, 0.5337], ["O", 0.379, 0.0175, 0.0587], ["O", 0.2416, 0.1594, 0.8782], ["O", 0.5949, 0.853, 0.0627], ["Sn", 0.5672, 0.8403, 0.7699], ["O", 0.9961, 0.0992, 0.8844], ["Ca", 0.2537, 0.6612, 0.1939], ["Sn", 0.9467, 0.3441, 0.2217], ["O", 0.6932, 0.4511, 0.292], ["O", 0.2107, 0.6925, 0.3687], ["Sn", 0.3083, 0.3368, 0.2223], ["O", 0.0012, 0.4067, 0.838], ["O", 0.8084, 0.2592, 0.2718], ["O", 0.8219, 0.639, 0.8777], ["Sn", 0.2725, 0.7831, 0.7035], ["Sn", 0.817, 0.8915, 0.4225], ["O", 0.2899, 0.6237, 0.7452], ["O", 0.6209, 0.7171, 0.8701], ["Ca", 0.8873, 0.1313, 0.5719], ["O", 0.5031, 0.0046, 0.2523], ["Sn", 0.8953, 0.4949, 0.9382], ["O", 0.4117, 0.6413, 0.4636], ["O", 0.7392, 0.426, 0.888], ["O", 0.2802, 0.6435, 0.01], ["O", 0.6576, 0.6187, 0.4406], ["O", 0.0205, 0.5921, 0.0001], ["Ca", 0.1279, 0.1319, 0.0305], ["Ca", 0.1311, 0.7537, 0.9769], ["Sn", 0.0674, 0.9519, 0.7956], ["Ca", 0.5859, 0.1599, 0.7347], ["O", 0.6244, 0.1665, 0.3328], ["Ca", 0.7842, 0.0922, 0.1815], ["O", 0.5161, 0.5143, 0.8908], ["Sn", 0.6883, 0.3111, 0.3938], ["O", 0.301, 0.968, 0.3934], ["O", 0.2223, 0.8214, 0.5489], ["O", 0.9034, 0.6056, 0.338], ["Sn", 0.112, 0.2856, 0.4835], ["Ca", 0.5069, 0.5145, 0.3398], ["O", 0.9116, 0.8122, 0.5296], ["O", 0.0076, 0.3069, 0.6164], ["Sn", 0.3355, 0.7966, 0.4159], ["O", 0.166, 0.9436, 0.9415], ["O", 0.2741, 0.4149, 0.8354]]}, "structure_after_r2scan": {"lattice_angstrom": [[11.402, -0.159, 0.036], [-0.159, 11.837, 0.078], [0.036, 0.078, 11.939]], "sites_fractional": [["O", 0.8982, 0.9915, 0.305], ["Sn", 0.8305, 0.0424, 0.8589], ["O", 0.236, 0.2205, 0.5946], ["O", 0.7446, 0.8082, 0.3009], ["O", 0.798, 0.537, 0.6765], ["Sn", 0.9796, 0.6152, 0.1695], ["Sn", 0.5148, 0.1778, 0.2123], ["Sn", 0.7395, 0.6333, 0.2908], ["Ca", 0.838, 0.3505, 0.7231], ["O", 0.4768, 0.3228, 0.7257], ["Ca", 0.2415, 0.5258, 0.4434], ["O", 0.6789, 0.7852, 0.6434], ["O", 0.7682, 0.0123, 0.0123], ["O", 0.5201, 0.3531, 0.4543], ["O", 0.2479, 0.3104, 0.0734], ["O", 0.0695, 0.1199, 0.4454], ["Ca", 0.6595, 0.4465, 0.1092], ["O", 0.6516, 0.9722, 0.8244], ["Sn", 0.4012, 0.4897, 0.7444], ["O", 0.329, 0.4996, 0.2624], ["Ca", 0.5599, 0.8185, 0.2313], ["Ca", 0.8898, 0.4888, 0.4998], ["Ca", 0.0556, 0.7247, 0.4619], ["O", 0.8976, 0.8896, 0.829], ["O", 0.4614, 0.1315, 0.5779], ["O", 0.0102, 0.192, 0.1804], ["O", 0.6142, 0.1571, 0.0788], ["Ca", 0.5359, 0.0227, 0.447], ["O", 0.0721, 0.471, 0.1903], ["O", 0.7884, 0.1583, 0.7468], ["Sn", 0.3269, 0.0016, 0.8912], ["Ca", 0.869, 0.7335, 0.7002], ["O", 0.5441, 0.5764, 0.6711], ["O", 0.0801, 0.7476, 0.1549], ["O", 0.4101, 0.8467, 0.8612], ["Sn", 0.3332, 0.9818, 0.2216], ["O", 0.4483, 0.8077, 0.6457], ["Ca", 0.1165, 0.2273, 0.7665], ["O", 0.8107, 0.6383, 0.1279], ["O", 0.3625, 0.8143, 0.2344], ["Ca", 0.1277, 0.4972, 0.7081], ["O", 0.1058, 0.7833, 0.7701], ["O", 0.5854, 0.6258, 0.1998], ["O", 0.0458, 0.0516, 0.6685], ["Sn", 0.0496, 0.0711, 0.2917], ["Ca", 0.7686, 0.7802, 0.989], ["Ca", 0.3892, 0.2832, 0.9145], ["Ca", 0.2263, 0.0293, 0.5589], ["O", 0.734, 0.0191, 0.4994], ["O", 0.3424, 0.1649, 0.2409], ["O", 0.4905, 0.3438, 0.1851], ["Sn", 0.4031, 0.2904, 0.5713], ["O", 0.9981, 0.3607, 0.3899], ["Ca", 0.1806, 0.4694, 0.9886], ["Sn", 0.5771, 0.0099, 0.9965], ["O", 0.1603, 0.0049, 0.1901], ["O", 0.2486, 0.3253, 0.3874], ["O", 0.321, 0.4401, 0.5967], ["Sn", 0.6698, 0.5583, 0.7975], ["O", 0.5204, 0.8315, 0.4294], ["O", 0.066, 0.561, 0.5476], ["O", 0.2598, 0.9608, 0.7364], ["O", 0.482, 0.099, 0.8803], ["Sn", 0.5589, 0.7004, 0.5441], ["Ca", 0.4605, 0.6861, 0.9817], ["O", 0.8589, 0.402, 0.0893], ["O", 0.7774, 0.3045, 0.5382], ["O", 0.3854, 0.005, 0.0555], ["O", 0.2499, 0.1527, 0.8825], ["O", 0.5888, 0.8517, 0.0464], ["Sn", 0.5673, 0.8357, 0.7654], ["O", 0.9962, 0.0975, 0.8902], ["Ca", 0.2542, 0.6592, 0.1933], ["Sn", 0.9512, 0.3482, 0.2275], ["O", 0.7031, 0.4544, 0.3018], ["O", 0.2083, 0.6937, 0.3664], ["Sn", 0.3077, 0.3397, 0.2249], ["O", 0.0002, 0.4042, 0.8422], ["O", 0.8105, 0.261, 0.2808], ["O", 0.8233, 0.633, 0.8774], ["Sn", 0.2791, 0.788, 0.7088], ["Sn", 0.8087, 0.8953, 0.4259], ["O", 0.288, 0.6247, 0.7448], ["O", 0.6217, 0.7137, 0.8644], ["Ca", 0.8838, 0.1313, 0.5737], ["O", 0.5125, 0.0071, 0.2439], ["Sn", 0.8915, 0.4882, 0.9402], ["O", 0.4122, 0.6397, 0.4653], ["O", 0.7337, 0.4208, 0.8876], ["O", 0.2781, 0.6348, 0.0118], ["O", 0.6713, 0.6191, 0.4472], ["O", 0.0203, 0.5862, 0.9999], ["Ca", 0.1336, 0.1279, 0.0334], ["Ca", 0.1333, 0.7473, 0.9698], ["Sn", 0.0707, 0.9515, 0.7988], ["Ca", 0.5844, 0.1539, 0.7234], ["O", 0.6186, 0.1694, 0.3424], ["Ca", 0.785, 0.1046, 0.1839], ["O", 0.5077, 0.5102, 0.8841], ["Sn", 0.6877, 0.3127, 0.3999], ["O", 0.3118, 0.9675, 0.3922], ["O", 0.2277, 0.8202, 0.5515], ["O", 0.9118, 0.6117, 0.3334], ["Sn", 0.1135, 0.2831, 0.4879], ["Ca", 0.5058, 0.5138, 0.3453], ["O", 0.9117, 0.8232, 0.5296], ["O", 0.0135, 0.312, 0.6218], ["Sn", 0.3395, 0.7945, 0.4162], ["O", 0.1644, 0.939, 0.9444], ["O", 0.2658, 0.405, 0.8282]]}, "run_times": ["r²SCAN and HSE06 on the channel's crystal in our DFT code (8 atoms): 8 s on 16 vCPUs (Intel Xeon).", "melt, quench and vibrations of the glass with PET-MAD, 6 runs (110 atoms): 1,600 to 2,189 s each on 4 vCPUs (AMD EPYC).", "r²SCAN relaxation of the glass in our DFT code, 6 runs (110 atoms): 118 to 710 s each on 16 vCPUs (AMD EPYC, Intel Xeon).", "levels of the glass in our DFT code, once with HSE06 and twice with dielectric-dependent PBE0, 6 runs (110 atoms): 323 to 599 s each on 16 vCPUs (AMD EPYC).", "melt and quench of the insulator on the channel with PET-MAD, 10 runs (285 atoms): 646 to 2,252 s each on 16 vCPUs (AMD EPYC, Intel Xeon).", "r²SCAN relaxation of the stack in our DFT code, 10 runs (381 atoms): 249 to 651 s each on 16 vCPUs (AMD EPYC, Intel Xeon)."]}